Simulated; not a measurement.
{"formula": "Na3LiTh2S6", "space_group": "C2/m", "property": "electric field gradients and quadrupole couplings", "method": {"name": "r²SCAN", "program": "dft", "known_error": "In our tests on 74 crystals, 83 quadrupole couplings of various elements lay typically 10% from the measured ones, and within 25% four times in five, though small ones can be far off."}, "notes": ["The gradients are for atoms at rest. Vzz is the tensor's principal value of largest size. A coupling is the size of eQVzz/h, for the isotope's tabulated quadrupole moment Q (Stone, IAEA, INDC(NDS)-0833, 2021). A site's number counts its element's sites in the structure's order.", "Spin–orbit coupling is left out, which can move the gradients at and beside Th. In our tests it moved some heavy elements' by next to nothing, and Bi's in Bi₂Se₃ by over half.", "We haven't compared a gradient at Th with measurement, so the known error doesn't cover it.", "The remaining notes are on the crystal's structure and ground state.", "The gap in r²SCAN is typically 20 to 30% too narrow, by our tests."], "caution": "Some of these results are doubtful; see the notes after them.", "values": {"sites": {"Na1": {"Vzz_1e21_V_per_m2": -0.37, "asymmetry": 0.03, "Vzz_axis": "towards a neighbouring S", "isotope": "23Na", "quadrupole_coupling_size_MHz": 0.933, "highest_NQR_line_MHz": 0.467}, "Na2": {"Vzz_1e21_V_per_m2": 0.178, "asymmetry": 0.97, "isotope": "23Na", "quadrupole_coupling_size_MHz": 0.447, "highest_NQR_line_MHz": 0.256}, "Li": {"Vzz_1e21_V_per_m2": 0.021, "asymmetry": 0.13, "isotope": "7Li", "quadrupole_coupling_size_MHz": 0.021, "highest_NQR_line_MHz": 0.01}, "Th": {"Vzz_1e21_V_per_m2": 10.3, "asymmetry": 0.1, "isotope": "229Th", "quadrupole_coupling_size_MHz": 778, "highest_NQR_line_MHz": 233}, "S1": {"Vzz_1e21_V_per_m2": -1.07, "asymmetry": 0.99, "isotope": "33S", "quadrupole_coupling_size_MHz": 1.79, "highest_NQR_line_MHz": 1.03}, "S2": {"Vzz_1e21_V_per_m2": 1.25, "asymmetry": 0.82, "isotope": "33S", "quadrupole_coupling_size_MHz": 2.1, "highest_NQR_line_MHz": 1.16}}}, "structure": {"cell": {"a": 7.071, "b": 12.23, "c": 7.009, "beta": 109.6}, "sites": [["Na", "2a", 0, 0, 0], ["Na", "4g", 0, 0.3389, 0], ["Li", "2d", 0, 0.5, 0.5], ["Th", "4h", 0, 0.1672, 0.5], ["S", "4i", 0.2355, 0, 0.7327], ["S", "8j", 0.2485, 0.3292, 0.7322]], "relaxed_in": "r²SCAN", "starting_structure": "a calculated one, made by putting other elements into a structure from the Materials Project or the Crystallography Open Database and relaxing it with the learned potential PET-OMat"}, "ground_state": {"method": "r²SCAN", "program": "dft", "energy_above_hull_meV_per_atom": 14, "magnetic_order": "none"}, "notes_on_the_results": {"notes": ["Where the asymmetry is near 1, Vzz's sign and axis say little."]}, "run_times": {"this_property": ["r²SCAN single point with electric field gradients (12 atoms, 135 k-points): 24 s on 4 vCPUs (Intel Xeon)."]}}